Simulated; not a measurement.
{"formula": "C5H8AgBrN2", "space_group": "C2/c", "property": "refractive index and optical absorption", "method": {"name": "r²SCAN+rVV10 by independent particles, moved to HSE06's gap, without excitons, local fields, phonons or spin–orbit coupling", "program": "dft", "known_error": "In our tests on 54 crystals with direct gaps over 1.2 eV, it missed the refractive index measured below the gap by 3% on average, while Abbe numbers were about a quarter too high, and absorption near the edge was often only half the measured."}, "notes": ["Local fields would lower the index and the absorption most for light polarised perpendicular to its chains.", "The onsets rest on HSE06's gap, which is too narrow in such halides, and leave out excitons, which lower a real edge and so take back part of that error. In our tests on five, that gap lay from 1.5 eV under the measured edge of absorption to 0.3 above it.", "The remaining notes are on the crystal's structure and ground state.", "r²SCAN+rVV10 puts Cu's and Ag's filled d levels too high, so such a compound's gap is typically 0.6 to 1.1 eV too narrow, and can close."], "structure": {"cell": {"a": 14.94, "b": 13.877, "c": 7.617, "beta": 109.16}, "sites": [["Ag", "8f", 0.0502, 0.0763, 0.1184], ["C", "8f", 0.0883, 0.4118, 0.5886], ["C", "8f", 0.1122, 0.233, 0.8749], ["C", "8f", 0.1433, 0.2938, 0.1491], ["C", "8f", 0.175, 0.3596, 0.7143], ["C", "8f", 0.1776, 0.357, 0.0488], ["N", "8f", 0.1026, 0.2165, 0.0388], ["N", "8f", 0.157, 0.3173, 0.8749], ["H", "8f", 0.028, 0.3628, 0.539], ["H", "8f", 0.0685, 0.4718, 0.6609], ["H", "8f", 0.0907, 0.1856, 0.7558], ["H", "8f", 0.1033, 0.4409, 0.468], ["H", "8f", 0.1464, 0.2979, 0.2923], ["H", "8f", 0.196, 0.301, 0.6405], ["H", "8f", 0.2167, 0.4234, 0.0853], ["H", "8f", 0.2356, 0.4078, 0.7667], ["Br", "8f", 0.1442, 0.0681, 0.4984]], "relaxed_in": "r²SCAN+rVV10", "starting_structure": "a measured one from the Crystallography Open Database"}, "values": {"refractive_index_at_long_wavelengths": 1.75, "electronic_permittivity": 3.05, "refractive_index_at_589_nm": 1.78, "refractive_index_at_589_nm_by_polarisation": {"perpendicular to the bc plane": 1.75, "along b": 1.76, "along c": 1.83}, "birefringence_at_long_wavelengths": 0.08, "birefringence_at_589_nm": 0.081, "abbe_number": 31, "onset_of_direct_absorption_at_1_per_μm_eV": 4.08, "onset_above_band_gap_eV": 0.05, "onset_of_direct_absorption_at_10_per_μm_eV": 5.74, "direct_absorption_at_589_nm_per_μm": 0, "efficiency_of_an_ideal_solar_cell_0.5_μm_thick_by_direct_absorption_percent": 0.0}, "ground_state": {"method": "r²SCAN+rVV10", "program": "dft", "energy_above_hull_meV_per_atom": 186, "magnetic_order": "none"}, "notes_on_the_results": {"notes": ["Every transition is moved up by 0.95 eV, which makes the least direct gap 4.07 eV, as in HSE06. The band gap in HSE06 is 4.03 eV, and without phonons nothing is absorbed between the two.", "The transition across r²SCAN+rVV10's least direct gap, at Γ, is weak: its Kane energy 2|p|²/m is 0.22 eV, as a mean over polarisations. The first transition at that point whose mean Kane energy is 1 eV or more lies 2.07 eV higher.", "Some polarisation reaches 1 per μm at 4.07 eV, and at 4.38 eV all of them do, a spread of 0.32 eV. The first polarisation lies at 7° from c and the last along b, 90° apart.", "Up to 11 eV, the mean ε₂, smoothed by 0.1 eV, has peaks of 0.56 at 4.5 eV, 3.3 at 6.6 eV and 3.3 at 7.6 eV."]}, "run_times": {"this_property": ["HSE06 single point with band energies (68 atoms, 12 k-points, bands at 3 k-points): 32 s on 32 vCPUs (AMD EPYC).", "r²SCAN+rVV10 single point with independent-particle optics (68 atoms, 24 k-points, 302 bands, k·p interpolation between the k-points): 58 s on 16 vCPUs (AMD EPYC).", "r²SCAN+rVV10 single point with independent-particle optics (68 atoms, 24 k-points, 1 k-point for the optics, 98 empty bands): 50 s on 16 vCPUs (AMD EPYC).", "Together these used 46 vCPU-minutes."]}}